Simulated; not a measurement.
{"formula": "Na2TlNpBr8", "space_group": "P2/m", "property": "relaxed structure and formation energy", "method": {"name": "r²SCAN+rVV10", "program": "dft", "known_error": "On compounds of Pa to Cm in our tests, with or without rVV10, it missed over 50 measured formation enthalpies by 0.07 to 0.08 eV per atom and 147 volumes by 2.2% on average."}, "notes": ["A learned potential took the relaxation's first steps, and DFT finished it. No distortion of lower symmetry was looked for, except any that an order of spins or orbitals brings, so the crystal may be unstable against one.", "The values with spin–orbit coupling rest on a further run, with no atom moved and the spins started along c. All the others leave it out. With Pa to Cm we haven't tested the coupling's effect on the formation energy against measurement, and it can differ much between functionals and between programs.", "The hull is built from a list of measured and predicted phases of these elements, in the same method. Most of those were relaxed by a learned potential and then loosely by DFT, which in a few left the potential's cell as it was.", "In our tests the cohesive energies of Th to Cm missed by up to 1 eV per atom.", "Without spin–orbit coupling, which lowers free atoms of Tl, Pb, Bi and Po, the cohesive energy is too high.", "A label such as Br1 counts that element's sites, in the structure's order.", "The formation energy is relative to bcc Na, hcp Tl, α-Np and solid Br₂.", "Our list of phases has no other structure of this formula, so none was compared.", "A partly filled 5f shell has several states in r²SCAN, and a calculation can end in one that is up to 0.1 eV per atom above the lowest, with another gap and another ranking of the magnetic orders.", "The moments on neptunium are the spins alone, without the orbital moment, which opposes the spin and is usually as large or larger. The real moments on neptunium, and their order, may be quite different, or they may vanish.", "Neptunium has no stable isotope, so this crystal is radioactive.", "r²SCAN+rVV10 can give a metal moments that are too large, or that the real one lacks, and can choose the wrong order."], "caution": "Some of these results are doubtful; see the notes after them.", "structure": {"cell": {"a": 6.445, "b": 9.044, "c": 6.763, "beta": 93.36}, "sites": [["Na", "2i", 0, 0.254, 0], ["Tl", "1g", 0.5, 0, 0.5], ["Np", "1h", 0.5, 0.5, 0.5], ["Br", "2m", 0.2085, 0, 0.1709], ["Br", "2n", 0.2471, 0.5, 0.159], ["Br", "4o", 0.2641, 0.2769, 0.6558]], "relaxed_in": "r²SCAN+rVV10", "before_relaxation": {"source": "a calculated one from the Alexandria database", "space_group": "P2/m", "cell": {"a": 6.723, "b": 9.413, "c": 6.96, "beta": 94.64}, "sites": [["Na", "2i", 0, 0.2521, 0], ["Tl", "1g", 0.5, 0, 0.5], ["Np", "1h", 0.5, 0.5, 0.5], ["Br", "2m", 0.187, 0, 0.1748], ["Br", "2n", 0.2334, 0.5, 0.1772], ["Br", "4o", 0.2848, 0.2899, 0.6615]]}}, "values": {"formation_energy_eV_per_atom": -1.411, "energy_above_hull_meV_per_atom": 54, "cohesive_energy_eV_per_atom": 3.19, "band_gap_eV": 0.0, "states_at_fermi_level_per_eV_per_atom": 0.08, "unenhanced_sommerfeld_coefficient_mJ_per_K2_per_mol_of_atoms": 0.18, "density_g_per_cm3": 4.75, "volume_Å3_per_atom": 32.8, "magnetic_order": "antiferromagnetic", "kind_of_order_is_decided_in_this_method": false, "net_moment_μB_per_formula_unit": 0.0, "formation_energy_with_spin_orbit_eV_per_atom": -1.397, "band_gap_with_spin_orbit_eV": 0.0, "states_at_fermi_level_with_spin_orbit_per_eV_per_atom": 0.1, "dimensions_of_bonding": 3, "is_polar": false, "nearest_neighbours_Å": {"Np–Br": 2.74, "Tl–Br": 2.83, "Na–Br": 2.87}, "neighbours": {"Na": "6 Br (2 at 2.87, 2 at 2.91 and 2 at 2.97 Å) [NaBr₆ octahedron, angles 74 to 103°]", "Tl": "6 Br (2 at 2.83 and 4 at 3.14 Å)", "Np": "6 Br (2 at 2.74 and 4 at 2.77 Å) [NpBr₆ octahedron, angles 87 to 93°]", "Br1": "1 Tl at 2.83 Å and 2 Na at 2.87 Å", "Br2": "1 Np at 2.74 Å and 2 Na at 2.91 Å", "Br3": "1 Np at 2.77 Å, 1 Na at 2.97 Å and 1 Tl at 3.14 Å"}, "lowest_mixture_of_other_formulas": [{"formula": "Na2NpBr6", "space_group": "P-3m1", "share_of_atoms": 0.562, "formation_energy_eV_per_atom": -1.706, "structure_is_by_analogy": true}, {"formula": "Tl2NpBr6", "space_group": "P2_1/c", "share_of_atoms": 0.188, "formation_energy_eV_per_atom": -1.379, "structure_is_from": "Alexandria"}, {"formula": "TlBr3", "space_group": "C2/m", "share_of_atoms": 0.167, "formation_energy_eV_per_atom": -0.577, "structure_is_by_analogy": true}, {"formula": "NaBr", "space_group": "Fm-3m", "share_of_atoms": 0.083, "formation_energy_eV_per_atom": -1.8, "structure_is_from": "the Materials Project"}], "energy_above_that_mixture_meV_per_atom": 54}, "notes_on_the_results": {"notes": ["The states at the Fermi level are averaged over about 0.1 eV. Its bands overlap so little that this average may be what gives it most of them, so they and the Sommerfeld coefficient are only rough.", "Through its 6 Br, Na shares edges with 2 Na, and corners with 4 Tl and 4 Np. Through its 6 Br, Tl shares edges with 2 Np, and corners with 8 Na. Through its 6 Br, Np shares edges with 2 Tl, and corners with 8 Na.", "The magnetic order is undecided, since the lowest states are too close to rank with confidence.", "It has no gap, as the valence and conduction bands overlap, by at least 0.09 eV. r²SCAN puts the filled 5f levels of neptunium too high and the empty ones too low, which can close a gap. Such salts are usually insulators, so the real crystal may well have a gap.", "With spin–orbit coupling it has no gap, as the valence and conduction bands overlap by at least 0.12 eV. Without it there is none, as they overlap by at least 0.09 eV. The two overlaps come from different k-points, so a change in them needn't all be the coupling's."]}, "run_times": {"relaxation_and_ground_state": ["The learned potential PET-OMat, first guess at the structure, which DFT may not use (12 atoms): 9 s on 4 vCPUs (Intel Xeon).", "r²SCAN+rVV10 single point, 2 runs (12 atoms): 2.5 min (24 k-points, spin-polarised) and 6.0 min (60 k-points, light settings) on 4 vCPUs (Intel Xeon).", "r²SCAN+rVV10 single point, 16 runs (spin-polarised): from 11 s (12 atoms, 60 k-points, light settings) to 3.0 min (24 atoms, 120 k-points) on 16 vCPUs, summing to 17 min.", "r²SCAN+rVV10 single point (24 atoms, 120 k-points, spin-polarised): 5.0 min on 32 vCPUs (Intel Xeon).", "r²SCAN+rVV10 relaxation (12 atoms, 96 k-points, spin-polarised, 13 steps): 9.7 min on 16 vCPUs (Intel Xeon).", "r²SCAN+rVV10 relaxation (24 atoms, 120 k-points, spin-polarised, 5 steps): 16 min on 32 vCPUs (Intel Xeon).", "r²SCAN+rVV10 single point with band energies, 2 runs (24 atoms, 120 k-points, spin-polarised): 3.3 min (bands at 10 k-points) and 5.2 min (bands at 92 k-points) on 16 vCPUs (Intel Xeon).", "r²SCAN+rVV10 single point with density of states (24 atoms, 30 k-points, 240-point k-mesh for the density of states, spin-polarised): 50 s on 16 vCPUs (AMD EPYC).", "r²SCAN+rVV10+SOC single point with density of states (24 atoms, 30 k-points, 240-point k-mesh for the density of states): 11 min on 16 vCPUs (AMD EPYC).", "r²SCAN+rVV10+SOC single point with band energies (24 atoms, 30 k-points, bands at 12 k-points): 13 min on 16 vCPUs (Intel Xeon).", "Together these used 28 vCPU-hours."]}}